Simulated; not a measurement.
{"formula": "BiSnTe2", "space_group": "Cmcm", "property": "Mössbauer parameters", "of": {"nucleus": "119Sn"}, "method": {"name": "r²SCAN+rVV10", "program": "dft", "known_error": "In our tests its isomer shifts missed 27 measured ones by 0.12 mm/s on average, and its splittings were typically a quarter off, and too large for tin(II)."}, "notes": ["The parameters are for atoms at rest. Velocities are for the γ ray of 23.87 keV. The splitting has the sign of eQVzz, for the excited level's tabulated quadrupole moment Q of −132 mb (Stone, IAEA, INDC(NDS)-0833, 2021).", "The isomer shift is against CaSnO₃ or SnO₂, from the density at the nucleus by a straight line that is fitted to the measured shifts of 27 sites. How well it ranks similar crystals hasn't been tested.", "Spin–orbit coupling is left out, which can move the gradients at and beside Bi, Sn and Te. In our tests it moved some heavy elements' by next to nothing, and Bi's in Bi₂Se₃ by over half."], "values": {"sites": {"Sn": {"isomer_shift_mm_per_s": 3.38, "quadrupole_splitting_mm_per_s": 0.58, "Vzz_1e21_V_per_m2": -6.95, "asymmetry": 0.02, "Vzz_axis": "along b (towards a neighbouring Te)"}}}, "structure": {"cell": {"a": 4.575, "b": 25.304, "c": 4.399}, "sites": [["Bi", "4c", 0, 0.0559, 0.25], ["Sn", "4c", 0, 0.3119, 0.25], ["Te", "4c", 0, 0.1826, 0.25], ["Te", "4c", 0, 0.4318, 0.25]], "relaxed_in": "r²SCAN+rVV10", "starting_structure": "a calculated one from the Alexandria database"}, "ground_state": {"method": "r²SCAN+rVV10", "program": "dft", "energy_above_hull_meV_per_atom": 100, "magnetic_order": "none"}, "notes_on_the_results": {"notes": ["By Löwdin's projections, Sn's valence shell holds 1.86 s and 2.02 p electrons, of which the p orbital along the axis of Vzz holds 0.72 electrons, and the two across it 0.65 each on average. These counts move charge from anions to cations, so they compare only between sites with like neighbours, and to about 0.03 electron. In our tests an imbalance of under 0.2 electron followed the gradient poorly. In a few test crystals an s electron was worth about +3.6 mm/s of shift, and a p electron −0.4."]}, "run_times": {"this_property": ["r²SCAN+rVV10 single point with electric field gradients, 2 runs (8 atoms): 24 s (720 k-points) and 30 s (1,728 k-points) on 16 vCPUs (Intel Xeon).", "r²SCAN+rVV10 single point (8 atoms, 336 k-points): 87 s on 4 vCPUs (Intel Xeon).", "Together these used 20 vCPU-minutes."]}}